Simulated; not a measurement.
{"formula": "BaSnOTe", "space_group": "Pnma", "property": "dielectric response", "method": {"name": "r²SCAN perturbation theory for the field, and r²SCAN+rVV10 finite displacements for the vibrations, at 0 K", "program": "dft", "known_error": "In our tests against measurements, in r²SCAN, electronic permittivities of main-group and closed-shell compounds were typically 4% too high (65 crystals), and static ones from 20 to 40 were 16% off (20, mostly measured at room temperature)."}, "notes": ["In our tests on crystals that have gaps under 1.5 eV and no Pb or Bi, the electronic permittivity was up to 40% off.", "The indices and the reflectance, at normal incidence, hold well below the gap and above the vibrations, and the polarisability is by Clausius and Mossotti's relation. A single permittivity is a mean over directions, and the single index and the reflectance follow from the mean electronic permittivity. The principal indices are listed lowest first, and the birefringence is their spread.", "Tensors have x along a and y in the plane of a and b, and a Born tensor is that of the atom at its site's listed position, with a row for each direction of the field.", "The listed frequencies are harmonic, at Γ and transverse, with each degenerate set given once. Stability away from Γ wasn't calculated.", "The values leave out spin–orbit coupling.", "The remaining notes are on the crystal's structure and ground state.", "The gap in r²SCAN+rVV10 is typically 20 to 30% too narrow, by our tests."], "caution": "Some of these results are doubtful; see the notes after them.", "structure": {"cell": {"a": 8.178, "b": 4.512, "c": 12.079}, "sites": [["Ba", "4c", 0.1869, 0.25, 0.0576], ["Sn", "4c", 0.0744, 0.25, 0.7468], ["O", "4c", 0.4713, 0.25, 0.6027], ["Te", "4c", 0.1472, 0.25, 0.3503]], "relaxed_in": "r²SCAN+rVV10", "starting_structure": "a calculated one from the Open Quantum Materials Database"}, "values": {"static_permittivity": 32.7, "electronic_permittivity": 9.3, "ionic_permittivity": 23.4, "refractive_index": 3.05, "principal_refractive_indices": [2.402, 3.135, 3.509], "birefringence": 1.107, "reflectance_below_the_gap": 0.256, "electronic_polarisability_Å3_per_formula_unit": 19.5, "static_permittivity_tensor": [[43.9, 0, 0], [0, 43.5, 0], [0, 0, 10.7]], "electronic_permittivity_tensor": [[9.83, 0, 0], [0, 12.3, 0], [0, 0, 5.77]], "born_charges_e": [{"site": "Ba", "mean": 2.96, "tensor": [[2.7, 0, 0.09], [0, 2.95, 0], [0.14, 0, 3.24]]}, {"site": "Sn", "mean": 3.32, "tensor": [[3.73, 0, 1.71], [0, 4.44, 0], [0.28, 0, 1.78]]}, {"site": "O", "mean": -2.78, "tensor": [[-2.66, 0, -0.13], [0, -2.54, 0], [-0.46, 0, -3.15]]}, {"site": "Te", "mean": -3.49, "tensor": [[-3.77, 0, 0.08], [0, -4.84, 0], [-0.19, 0, -1.87]]}], "infrared_active_frequencies_cm-1": [55, 58, 59, 73, 80, 86, 92, 96, 99, 123, 139, 142, 254, 289, 299, 535, 552], "permittivity_that_each_adds": [8.68, 0.44, 0.07, 7.87, 0.08, 1.48, 0.04, 1.3, 0.37, 0.18, 0.5, 0.22, 1.05, 0.64, 0.16, 0.29, 0.04], "other_optical_frequencies_cm-1": [40, 50, 60, 61, 64, 65, 68, 69, 72, 79, 85, 88, 93, 97, 101, 102, 105, 112, 131, 131, 138, 254, 263, 265, 268, 270, 557, 578], "highest_polar_longitudinal_frequency_cm-1": 576}, "ground_state": {"method": "r²SCAN+rVV10", "program": "dft", "energy_above_hull_meV_per_atom": 44, "magnetic_order": "none"}, "notes_on_the_results": {"notes": ["The least direct gap is only 1.33 eV in r²SCAN+rVV10, whose gaps are usually too narrow, so the electronic permittivity and the figures that grow with it may be too large. In our tests r²SCAN's ε∞ was 7% above measurement in GaAs, but 29% in Cu₂O, whose band edge has d states.", "Of the 23.4 that the ions add to the mean permittivity, 8.68 comes from the vibration at 55 cm⁻¹ (kinetic energy 61% Te, 23% Sn and 14% Ba) and 7.87 from that at 73 cm⁻¹ (66% Te and 28% Ba). The polar vibrations' mean frequency, weighted by what each adds and taken over inverse squares, is 68 cm⁻¹.", "The lowest optical vibration's kinetic energy is 56% Te and 39% Sn, and the highest one's 91% O.", "The structure's symmetry forbids piezoelectricity."]}, "run_times": {"this_property": ["r²SCAN+rVV10 finite-difference Γ-point phonons with their ground state (16 atoms, 48 k-points): 97 s on 16 vCPUs (AMD EPYC).", "r²SCAN DFPT permittivity and Born charges with their ground state (16 atoms, 48 k-points, 240-point k-mesh for the density and further k-points of its own for the field's response): 2.5 min on 16 vCPUs (AMD EPYC).", "Together these used 66 vCPU-minutes."]}}